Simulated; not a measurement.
{"material": "amorphous Ta₆₁Si₃₄Hf₅ oxide", "family": "amorphous high-κ oxides", "design": {"base": "Ta", "second": "Hf", "second_percent": 5, "third": "Si", "third_percent": 34, "fourth": null, "fourth_percent": 0, "nitrogen": 0}, "nominal_atomic_percent": {"Hf": 1.51, "O": 69.74, "Si": 10.29, "Ta": 18.46}, "method": "One cell of this glass, which learned potentials quenched from the melt and DFT then relaxed. One cell's values scatter about the glass's. Springs kept the hot anions from pairing. So fast a quench leaves more disorder than a real glass has, and the composition may really crystallise or unmix. VASP then calculated the cells in r²SCAN+rVV10 at one k-point, without spin. A cell counts as relaxed if no force is over 0.15 eV/Å. A learned potential proposes how the ions follow a strain or a field, and directions in which it slides are pinned. That can leave one cell's modulus a fifth too high. The moduli are Voigt's averages, an upper bound. Neighbours are counted within 1.32 times the cation's usual distance to its three nearest anions, and their means are over the cations. The mean bond length averages each kind of bond's median. The formation energy is from the elements' crystals and molecules, whose runs had their own cutoff and k-meshes, with no correction. The electrons' responses are plain r²SCAN's. The spectrum is of independent electrons on a finer mesh, with the empty bands raised by HSE06's shift. Tauc's line is fitted where α is 30,000 to 200,000 per cm, and no gap is given where it ends well below the cells' lowest transitions. The index is at 633 nm, from ε∞ in a finite field, with that spectrum's dispersion.", "check_against_measurements": {"summary": "Against measurements on dense films and bulk glasses of oxides and oxynitrides, this method's mean error, and its root-mean-square error in a change, were: density 1% low and 5% (45 cases); Young's modulus 18% low and 21% (29 cases); index 1% high and 3% (34 cases); dielectric constant κ 3% low and 37% (76 cases); Tauc gap 13% low and 23% (31 cases, and 1 with no value). Over amorphous materials of all sorts, they were 1% high and 2% for 50 bond lengths, and 1% high and 13% for 53 coordination numbers. No formation energy or thermal conductivity was compared.", "properties": {"density": {"bar": "met", "least_change_taken_as_resolved": "12%"}, "Young's modulus": {"bar": "missed, with an error in a change of 21% (23% among films), against a bar of 11% and 64% for predicting no change", "least_change_taken_as_resolved": "26%"}, "refractive index": {"bar": "missed, with an error in a change of 4.1% among films, against a bar of 3.5% and 19% for predicting no change", "least_change_taken_as_resolved": "7%"}, "dielectric constant κ": {"bar": "missed, with an error in a change of 37% (45% among films), against a bar of 15% and 90% for predicting no change", "least_change_taken_as_resolved": "57%"}, "Tauc gap": {"bar": "missed, with an error in a change of 23%, against a bar of 9% and 39% for predicting no change", "least_change_taken_as_resolved": "26%"}, "mean bond length": {"bar": "missed, with an error in a change of 2.7% among films, against a bar of 2% and 22% for predicting no change", "least_change_taken_as_resolved": "4%"}, "mean coordination number": {"bar": "missed, with an error in a change of 13% (15% among films), against a bar of 10% and 69% for predicting no change", "least_change_taken_as_resolved": "17%"}}}, "atoms_in_the_cell": {"Hf": 2, "O": 69, "Si": 10, "Ta": 18}, "density_g_per_cm3": 5.982, "youngs_modulus_gpa": 86.312, "mean_coordination": 5.0, "mean_bond_length_angstrom": 1.87, "formation_energy_ev_per_atom": -3.013, "static_dielectric_constant": 12.613, "refractive_index": 1.908, "tauc_gap_ev": 4.834, "bulk_modulus_gpa": 57.586, "shear_modulus_gpa": 34.519, "electronic_dielectric_constant": 3.52, "hse06_gap_between_levels_at_gamma_ev": 4.934, "failures": [], "structure_from_the_learned_potential": {"cubic_cell_side_angstrom": 11.2, "positions_angstrom": {"Hf": [[9.025, 4.441, 2.59], [0.303, 5.042, 7.652]], "O": [[4.97, 6.299, 0.896], [10.493, 6.881, 7.596], [5.629, 0.079, 6.395], [4.831, 9.066, 5.27], [7.854, 8.673, 3.456], [7.07, 4.579, 7.405], [1.162, 9.822, 2.344], [3.279, 1.898, 1.905], [8.94, 6.248, 3.335], [3.815, 10.442, 8.14], [5.965, 10.653, 9.419], [9.334, 2.468, 3.521], [8.574, 9.487, 7.597], [6.649, 5.386, 10.273], [11.044, 10.903, 11.181], [3.618, 1.672, 7.389], [2.853, 7.602, 1.884], [2.589, 10.907, 0.485], [6.524, 0.35, 3.954], [4.305, 4.468, 8.296], [6.08, 2.996, 0.056], [9.923, 0.58, 7.814], [7.86, 2.254, 5.838], [8.874, 11.161, 2.885], [9.156, 11.116, 5.453], [0.014, 7.468, 3.018], [4.349, 6.635, 7.01], [4.33, 6.662, 9.64], [10.985, 4.308, 3.558], [4.327, 9.136, 0.333], [10.973, 9.163, 8.814], [2.064, 5.915, 8.253], [0.016, 1.459, 5.499], [2.118, 7.421, 4.532], [1.314, 0.396, 8.106], [0.488, 8.216, 0.409], [9.234, 7.859, 5.437], [8.738, 10.403, 9.937], [7.509, 0.882, 8.149], [4.451, 3.955, 3.155], [4.282, 1.583, 4.29], [3.591, 3.946, 0.422], [2.052, 2.838, 4.045], [7.166, 4.201, 3.428], [9.77, 9.137, 1.618], [4.442, 6.438, 4.164], [3.984, 1.623, 9.791], [2.16, 5.227, 2.77], [7.337, 9.851, 1.194], [0.676, 5.453, 5.656], [5.913, 2.539, 7.922], [8.092, 3.245, 9.571], [1.457, 1.996, 10.527], [10.88, 5.052, 9.598], [4.125, 10.133, 3.031], [0.4, 1.586, 2.287], [5.169, 4.087, 5.795], [6.903, 6.512, 4.843], [0.11, 10.012, 6.324], [2.399, 8.432, 6.81], [1.347, 3.294, 7.872], [5.35, 0.437, 0.655], [10.48, 5.324, 1.246], [9.782, 3.763, 7.32], [8.238, 4.131, 0.841], [6.413, 8.029, 10.557], [2.923, 10.91, 5.466], [1.801, 5.965, 0.005], [9.617, 7.452, 10.497]], "Si": [[3.527, 2.635, 3.349], [10.494, 0.262, 6.321], [3.646, 5.971, 8.348], [8.198, 7.303, 4.277], [0.11, 8.66, 1.952], [5.53, 4.001, 7.373], [8.606, 10.941, 8.402], [7.299, 3.978, 10.774], [8.414, 9.729, 2.366], [5.638, 6.61, 10.633]], "Ta": [[2.249, 1.928, 8.634], [3.058, 9.399, 1.724], [3.753, 7.608, 5.518], [10.201, 9.241, 10.444], [5.728, 5.015, 4.281], [0.961, 6.087, 3.932], [8.152, 3.006, 7.66], [2.342, 10.258, 7.068], [5.975, 9.861, 11.095], [11.072, 6.189, 10.999], [4.797, 11.004, 4.662], [1.131, 0.786, 0.674], [4.497, 2.084, 0.332], [8.193, 1.105, 4.355], [10.086, 8.518, 6.976], [0.21, 2.506, 3.883], [3.185, 5.606, 1.175], [5.267, 0.684, 8.092]]}}, "structure_relaxed_by_dft": {"cubic_cell_side_angstrom": 11.154, "positions_angstrom": {"Hf": [[8.994, 4.337, 2.524], [0.226, 4.998, 7.654]], "O": [[4.937, 6.237, 0.987], [10.56, 6.905, 7.572], [5.591, 11.137, 6.288], [4.56, 9.081, 5.133], [8.096, 8.291, 3.224], [6.957, 4.544, 7.398], [1.264, 9.955, 2.184], [3.21, 1.837, 1.9], [9.408, 5.972, 3.838], [3.825, 10.296, 8.131], [6.021, 10.446, 9.275], [9.211, 2.429, 3.462], [8.583, 9.449, 7.67], [6.685, 5.256, 10.41], [11.094, 10.965, 11.075], [3.431, 1.401, 7.302], [2.872, 7.586, 1.928], [2.704, 10.849, 0.302], [6.492, 0.296, 3.853], [4.194, 4.405, 8.093], [6.071, 2.948, 0.34], [9.808, 0.671, 7.912], [7.801, 2.271, 5.764], [8.944, 10.93, 3.061], [9.026, 11.092, 5.586], [0.075, 7.689, 3.078], [4.221, 6.708, 6.999], [4.384, 6.486, 9.62], [10.971, 4.11, 3.255], [4.393, 9.002, 0.216], [11.024, 9.232, 8.789], [2.007, 5.92, 8.243], [11.082, 1.569, 5.61], [1.849, 7.041, 4.792], [1.269, 0.447, 8.258], [0.6, 8.239, 0.367], [9.257, 7.969, 5.492], [8.667, 10.416, 9.997], [7.383, 0.855, 8.079], [4.252, 4.1, 3.003], [4.407, 1.717, 4.21], [3.566, 3.897, 0.419], [2.053, 2.815, 4.07], [7.063, 4.541, 3.014], [9.845, 9.212, 1.475], [4.395, 6.587, 4.085], [4.112, 1.7, 9.642], [1.906, 5.304, 2.799], [7.325, 9.808, 1.267], [0.358, 5.094, 5.595], [5.743, 2.441, 7.565], [7.827, 3.023, 9.513], [1.621, 2.044, 10.613], [10.791, 5.028, 9.64], [4.18, 10.197, 2.854], [0.424, 1.387, 2.406], [5.179, 4.219, 5.59], [7.006, 6.479, 4.799], [0.127, 10.146, 6.358], [2.282, 8.683, 6.691], [1.35, 3.307, 7.9], [5.338, 0.371, 0.511], [10.269, 5.601, 1.348], [9.668, 3.74, 7.415], [8.477, 3.808, 0.73], [6.476, 7.881, 10.576], [2.838, 11.057, 5.272], [1.788, 5.888, 0.122], [9.646, 7.505, 10.4]], "Si": [[3.499, 2.674, 3.311], [10.361, 0.366, 6.406], [3.598, 5.928, 8.317], [8.413, 7.168, 4.355], [0.222, 8.732, 1.906], [5.437, 3.965, 7.174], [8.505, 10.911, 8.44], [7.294, 3.806, 10.812], [8.482, 9.586, 2.343], [5.644, 6.482, 10.677]], "Ta": [[2.257, 1.974, 8.706], [3.15, 9.353, 1.584], [3.491, 7.615, 5.53], [10.21, 9.304, 10.416], [5.675, 5.224, 4.1], [0.525, 5.968, 3.925], [8.024, 2.958, 7.606], [2.36, 10.529, 7.005], [6.061, 9.751, 11.0], [11.041, 6.228, 10.987], [4.703, 10.989, 4.562], [1.264, 0.743, 0.761], [4.46, 2.048, 0.322], [8.127, 1.038, 4.333], [10.162, 8.585, 7.035], [0.231, 2.424, 3.906], [3.155, 5.51, 1.341], [5.242, 0.57, 7.999]]}}, "run_times": ["melt and quench on the learned potential PET-MAD-S 1.6 (with VASP's single points, to correct its pressure), 6 runs (96 to 99 atoms): 6,084 to 6,690 s each on 4 vCPUs (AMD EPYC).", "r²SCAN+rVV10 relaxation in VASP, 6 runs (96 to 99 atoms): 508 to 1,295 s each on 16 vCPUs (AMD EPYC, Intel Xeon).", "r²SCAN response to a field in VASP, 4 runs (96 to 99 atoms): 1,828 to 2,428 s each on 16 vCPUs (AMD EPYC, Intel Xeon).", "r²SCAN+rVV10 force constants in VASP, 4 runs (96 to 99 atoms): 330 to 727 s each on 16 vCPUs (AMD EPYC).", "r²SCAN+rVV10 elastic constants in VASP, 5 runs (96 to 99 atoms): 598 to 1,299 s each on 16 vCPUs (AMD EPYC, Intel Xeon).", "HSE06 levels in VASP, 4 runs (96 to 99 atoms): 120 to 323 s each on 16 vCPUs (AMD EPYC, Intel Xeon).", "r²SCAN optical spectrum in VASP, 4 runs (96 to 99 atoms): 344 to 905 s each on 16 vCPUs (AMD EPYC, Intel Xeon).", "r²SCAN+rVV10 elastic constants in VASP, with no result: 1,116 s on 16 vCPUs (Intel Xeon)."]}